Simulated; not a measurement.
{"formula": "La4Sb2O", "space_group": "I4/mmm", "property": "plasma frequency and Fermi velocity", "method": {"name": "r²SCAN+rVV10", "program": "The DFT code and BoltzTraP2 26.3.1", "known_error": "In our tests on 28 metals, its plasma frequencies missed the measured ones by 13% in the median and were mostly too high, most of all in the magnets Fe and FeSn, at 1.7 and 2.6 times the measured."}, "notes": ["BoltzTraP2 interpolated the bands from 264 irreducible k-points. The sums over the Fermi surface are at 300 K, without spin–orbit coupling. The plasma frequency is Drude's, unscreened. All electrons are taken to have one mean free path λ, which isn't calculated. Correlations that make electrons heavier are left out."], "values": {"plasma_frequency_eV": 2.88, "rms_fermi_velocity_1e5_m_per_s": 3.57, "resistivity_times_mean_free_path_1e-16_ohm_m2": 23.3, "lowest_plasma_frequency_eV": 2.26, "highest_plasma_frequency_eV": 3.15, "resistivity_times_mean_free_path_along_best_axis_1e-16_ohm_m2": 20.9, "resistivity_times_mean_free_path_along_worst_axis_1e-16_ohm_m2": 30.0}, "structure": {"cell": {"a": 4.773, "c": 17.682}, "sites": [["La", "4c", 0, 0.5, 0], ["La", "4e", 0, 0, 0.1757], ["Sb", "4e", 0, 0, 0.3612], ["O", "2a", 0, 0, 0]], "relaxed_in": "r²SCAN+rVV10", "starting_structure": "a calculated one from the Alexandria database"}, "ground_state": {"method": "r²SCAN+rVV10", "program": "dft", "energy_above_hull_meV_per_atom": 78, "magnetic_order": "none"}, "notes_on_the_results": {"notes": ["The plasma frequency is 3.15 eV in the ab plane and 2.26 along c, with a root mean square of 2.88. On their own k-mesh, these sums have 0.72 states per eV and atom at the Fermi level.", "The resistivity times λ is 20.9 × 10⁻¹⁶ Ω m² in the ab plane and 30.0 along c, with a harmonic mean of 23.3."]}, "run_times": {"this_property": ["r²SCAN+rVV10 single point with band energies (7 atoms, 243 k-points, bands at 46 k-points): 12 s on 4 vCPUs (AMD EPYC).", "r²SCAN+rVV10 single point with band energies, 4 runs (7 atoms, 243 k-points): from 6 s (bands at 108 k-points) to 15 s (bands at 320 k-points) on 16 vCPUs (AMD EPYC), summing to 42 s.", "BoltzTraP2, band interpolation and Boltzmann transport, 3 runs (7 atoms, 6 bands): from 3 s (46 irreducible k-points) to 5 s (264 irreducible k-points) on 4 vCPUs (AMD EPYC), summing to 12 s.", "Together these used 13 vCPU-minutes."]}}